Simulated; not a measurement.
{"formula": "MgPt9Al2", "space_group": "P4/mmm", "property": "Bader charges", "method": {"name": "r²SCAN, with Bader's analysis of the density", "program": "our DFT code", "known_error": "In our tests on over 100 crystals, our DFT code's and VASP's mean charges of an element differed by 0.01 e in the median, and by about 0.3 e at most, in perchlorates, where our DFT code's match a calculation with all the electrons."}, "notes": ["Sites are numbered by element in the order of the structure's list, and are given only where an element's atoms differ by 0.05 e or more.", "A Bader charge is not an oxidation state: in a salt it's usually smaller, and in an alloy it also counts how the atoms share the space.", "Our own script averages the atoms' charges, and gives any maximum of the density on a bond between two like atoms of a non-metal or metalloid to those atoms.", "Electrons between the atoms, as in an electride, count as an atom's unless the density has a maximum there.", "The values leave out spin–orbit coupling."], "values": {"mean_charges_e": {"Mg": 1.66, "Pt": -0.67, "Al": 2.17}, "charges_of_unlike_sites_e": {"Pt1": -0.59, "Pt2": -0.71, "Pt3": -0.69, "Pt4": -0.66}, "mean_basin_volumes_Å3": {"Mg": 4.9, "Pt": 18.1, "Al": 5.1}}, "structure": {"cell": {"a": 3.905, "c": 11.694}, "sites": [["Mg", "1a", 0, 0, 0], ["Pt", "1c", 0.5, 0.5, 0], ["Pt", "2e", 0, 0.5, 0.5], ["Pt", "2h", 0.5, 0.5, 0.3354], ["Pt", "4i", 0, 0.5, 0.1708], ["Al", "2g", 0, 0, 0.3329]], "relaxed_in": "r²SCAN", "starting_structure": "a calculated one from the Alexandria database"}, "ground_state": {"method": "r²SCAN", "program": "our DFT code", "energy_above_hull_meV_per_atom": 12, "magnetic_order": "none"}, "run_times": {"this_property": ["Our DFT code, r²SCAN single point with Bader charges (12 atoms, 486 k-points): 32 s on 4 vCPUs (AMD EPYC)."]}}